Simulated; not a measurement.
{"formula": "Y6Fe2Cu", "space_group": "Immm", "property": "relaxed structure and formation energy", "method": {"name": "r²SCAN", "program": "dft", "known_error": "On magnetic metals in our tests, it missed measured formation enthalpies by 0.08 eV per atom and volumes by 2% on average. Its competing phases and elements may have used any of our builds. Put on one zero, their energies agreed within 0.13 meV per atom in nine of ten, but about one magnetic run in fifty ended in another state."}, "notes": ["A learned potential took the relaxation's first steps, and DFT finished it. No distortion of lower symmetry was looked for, except any that an order of spins or orbitals brings, so the crystal may be unstable against one.", "The hull is built from a list of measured and predicted phases of these elements, in the same method. Most of those were relaxed by a learned potential and then loosely by DFT, which in a few left the potential's cell as it was.", "In our tests the cohesive energies of 22 transition metals missed by 0.4 eV per atom on average, and a compound carries its elements' errors in proportion.", "The states at the Fermi level are averaged over about 0.1 eV.", "A label such as Y1 counts that element's sites, in the structure's order.", "The formation energy is relative to hcp Y (ferromagnetic in r²SCAN, unlike the real metal; the moments lower that metal by about 40 meV per Y atom), ferromagnetic bcc Fe and fcc Cu.", "Our list of phases has no other structure of this formula, so none was compared.", "r²SCAN puts the magnetic metals Cr, Fe and Co too low in energy beside many of their compounds, so one that has been made can seem unstable, most of all where that element is among its competing phases. In our tests, the formation energies of CoSb, Co₂P, Zr₂Co, HfCo₂, FeGe, FeSi and Cr₃Si lay about 0.1 to 0.2 eV per atom above measured ones, but those of Pt's alloys with Cr or Fe (CrPt₃, FePt, FePt₃ and Fe₃Pt) lay about as far below.", "r²SCAN can give a metal moments that are too large, or that the real one lacks, and can choose the wrong order."], "values": {"formation_energy_eV_per_atom": 0.041, "energy_above_hull_meV_per_atom": 100, "cohesive_energy_eV_per_atom": 4.17, "band_gap_eV": 0.0, "states_at_fermi_level_per_eV_per_atom": 0.99, "unenhanced_sommerfeld_coefficient_mJ_per_K2_per_mol_of_atoms": 2.33, "density_g_per_cm3": 5.22, "volume_Å3_per_atom": 25.06, "magnetic_order": "antiferromagnetic", "kind_of_order_is_decided_in_this_method": true, "net_moment_μB_per_formula_unit": 0.0, "dimensions_of_bonding": 3, "is_polar": false, "nearest_neighbours_Å": {"Fe–Fe": 2.17, "Y–Fe": 2.82, "Y–Cu": 3.03}, "neighbours": {"Y1": "2 Fe at 2.98 and 3.23 Å, 2 Cu at 3.03 and 3.09 Å and 9 Y at 3.51 to 3.61 Å", "Y2": "3 Fe (1 at 2.82 and 2 at 2.89 Å), 1 Cu at 3.43 Å and 9 Y at 3.51 to 3.61 Å", "Y3": "3 Fe (2 at 3.02 and 1 at 3.18 Å), 2 Cu at 3.09 and 3.77 Å and 9 Y at 3.37 to 3.59 Å", "Fe1": "1 Fe at 2.34 Å, 8 Y (4 at 2.89, 2 at 2.98 and 2 at 3.18 Å) and 1 Cu at 3.53 Å", "Fe2": "1 Fe at 2.17 Å and 8 Y (2 at 2.82, 4 at 3.02 and 2 at 3.23 Å)", "Cu1": "12 Y (4 at 3.09, 4 at 3.43 and 4 at 3.77 Å) [distorted icosahedron]", "Cu2": "8 Y (4 at 3.03 and 4 at 3.09 Å) and 2 Fe at 3.53 Å"}, "lowest_mixture_of_other_formulas": [{"formula": "Y", "share_of_atoms": 0.498}, {"formula": "Y6Fe23", "space_group": "Fm-3m", "share_of_atoms": 0.28, "formation_energy_eV_per_atom": -0.017, "structure_is_from": "the Materials Project"}, {"formula": "YCu", "space_group": "Pnma", "share_of_atoms": 0.222, "formation_energy_eV_per_atom": -0.242, "structure_is_from": "the Materials Project"}], "energy_above_that_mixture_meV_per_atom": 100}, "structure": {"cell": {"a": 9.699, "b": 9.403, "c": 9.894}, "sites": [["Y", "8l", 0, 0.3082, 0.246], ["Y", "8m", 0.1987, 0, 0.1823], ["Y", "8n", 0.2669, 0.321, 0], ["Fe", "4g", 0, 0.1244, 0], ["Fe", "4i", 0, 0, 0.3903], ["Cu", "2b", 0, 0.5, 0.5], ["Cu", "2d", 0.5, 0, 0.5]], "relaxed_in": "r²SCAN", "before_relaxation": {"source": "a guess, made by putting other elements into a known structure and scaling its cell", "space_group": "Immm", "cell": {"a": 9.33, "b": 9.533, "c": 9.792}, "sites": [["Y", "8l", 0, 0.3095, 0.2393], ["Y", "8m", 0.1862, 0, 0.1738], ["Y", "8n", 0.2759, 0.3224, 0], ["Fe", "4g", 0, 0.1642, 0], ["Fe", "4i", 0, 0, 0.3861], ["Cu", "2b", 0, 0.5, 0.5], ["Cu", "2d", 0.5, 0, 0.5]]}}, "run_times": {"relaxation_and_ground_state": ["The learned potential PET-OMat, first guess at the structure, which DFT may not use (18 atoms): 10 s on 4 vCPUs (Intel Xeon).", "r²SCAN single point, 2 runs (18 atoms): 40 s (96 k-points, light settings) and 68 s (3×3×3 k-mesh, spin-polarised) on 4 vCPUs (Intel Xeon).", "r²SCAN single point, 28 runs (spin-polarised): from 32 s (18 atoms, 96 k-points, light settings) to 5.0 min (36 atoms, 64 k-points, light settings) on 16 vCPUs (Intel Xeon), summing to 51 min.", "r²SCAN relaxation, 2 runs (spin-polarised): 2.4 min (18 atoms, 96 k-points, 9 steps) and 2.6 min (36 atoms, 54 k-points, 5 steps) on 16 vCPUs (Intel Xeon).", "r²SCAN single point with band energies (36 atoms, 96 k-points, bands at 84 k-points, spin-polarised): 4.0 min on 16 vCPUs (Intel Xeon).", "Together these used 16 vCPU-hours."]}}